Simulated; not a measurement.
{"formula": "MnSnO3", "space_group": "Pnma", "property": "orbital make-up of the electronic states", "method": {"name": "r²SCAN+U (U = 1.7 eV on Mn), with Löwdin's projections of the states", "program": "our DFT code", "known_error": "In our tests on eleven compounds of Cr to Ni, VASP's U, which acts on other orbitals than our DFT code's, gave the d states 1 to 9 points more of the valence edge, in one made the lowest empty state another band's, and moved the d states' centre up by up to 0.4 eV and the anion's p down by up to 0.6 in the five where those were compared, while another choice of orbitals often changes a share by 10 to 60% of itself."}, "notes": ["Our DFT code projects the states on free atoms' orbitals, made orthogonal by Löwdin's method, and our own script averages over energy, so counts and shares are approximate.", "A shell's centre is the mean energy of the middle 80% of its filled states, over all its element's atoms, and its marks are the means around their 10% and 90% points. Its count includes its share of the bonds, so a formally empty shell has one too.", "What a shell has below the lowest energy that is counted, as in the 2s bands of N, O and F, is left out, so its count can be short.", "Energies are from the valence-band top, and states are counted down to −12 eV, or −17 for Sn 5s. A shell may have gaps between its marks, so its centre is a mean and needn't be a level. Weight in a distant band can pull a mark far out, and the centre too.", "The U lowers the filled states of the shell that it acts on and raises the empty ones, so these figures depend on its size.", "The shares of the highest filled and the lowest empty state are means over any states that are degenerate with them. Those within 0.3 eV can differ, since a flatter band nearby can outweigh that state.", "These states are calculated without spin–orbit coupling, which would split Sn 5p.", "The remaining notes are on the crystal's structure and ground state.", "In our tests on oxides of divalent Mn or Ni, the gap in r²SCAN with a U was mostly too narrow, by up to 1.8 eV.", "r²SCAN+U can choose the wrong magnetic order, or give one to a crystal that really has none."], "caution": "Some of these results are doubtful; see the notes after them.", "structure": {"cell": {"a": 5.494, "b": 7.812, "c": 5.354}, "sites": [["Mn", "4c", 0.0452, 0.25, 0.4924], ["Sn", "4a", 0, 0, 0], ["O", "4c", 0.4326, 0.25, 0.6255], ["O", "8d", 0.1858, 0.5669, 0.6811]], "relaxed_in": "r²SCAN+U (U = 1.7 eV on Mn)", "starting_structure": "a calculated one from the Open Quantum Materials Database"}, "values": {"filled_shells": {"Mn 3d": {"electrons_per_atom": 5.2, "centre_eV": -2.14, "lower_mark_eV": -4.3, "upper_mark_eV": -0.3}, "Sn 5s": {"electrons_per_atom": 0.6, "centre_eV": -7.32, "lower_mark_eV": -8.4, "upper_mark_eV": -4.5}, "Sn 5p": {"electrons_per_atom": 0.9, "centre_eV": -4.82, "lower_mark_eV": -6.5, "upper_mark_eV": -2.7}, "O 2p": {"electrons_per_atom": 5.1, "centre_eV": -3.16, "lower_mark_eV": -6.0, "upper_mark_eV": -1.0}}, "shares_within_0.3_eV_of_the_valence_band_top_percent": {"O 2p": 50, "Mn 3d": 46, "Sn 5p": 1, "the rest": 3}, "shares_within_0.3_eV_of_the_conduction_band_bottom_percent": {"Sn 5s": 35, "O 2p": 16, "Sn 5p": 1, "the rest": 48}, "shares_of_the_highest_filled_state_percent": {"O 2p": 53, "Mn 3d": 44, "the rest": 2}, "shares_of_the_lowest_empty_state_percent": {"Sn 5s": 35, "O 2p": 13, "the rest": 52}}, "ground_state": {"method": "r²SCAN+U", "program": "our DFT code", "energy_above_hull_meV_per_atom": 28, "magnetic_order": "antiferromagnetic"}, "notes_on_the_results": {"notes": ["The rest of the states lies in shells that aren't named, such as most elements' outer s, or in no orbital, as between the atoms. At the conduction-band bottom it is so large that the named shells are a poor description. Most metals' empty p shells aren't projected on, so their neighbours' counts and shares take in part of that weight.", "The remaining notes are on the crystal's structure and ground state.", "Another structure of this formula, a measured one (COD 1004021) in space group R-3, lies 26 meV per atom below the crystal."]}, "run_times": {"this_property": ["Our DFT code, r²SCAN+U single point with density of states (20 atoms, 100 k-points, 770-point k-mesh for the density of states, spin-polarised): 75 s on 16 vCPUs (AMD EPYC)."]}}